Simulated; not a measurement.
{"formula": "AgAuTeSe3", "space_group": "P2_1/m", "property": "point defect", "of": {"defect": "Sb on Se's site", "site": ["Se", "4f", 0.0628, 0.0102, 0.2923]}, "method": {"name": "r²SCAN+rVV10 supercell at one k-point, searched from several starting structures in PBEsol, corrected for its size, and set against HSE06's band edges", "program": "VASP 6.6.1, with our DFT code for the band edges and the permittivity, and pydefect 0.10.1 for the correction", "known_error": "Twenty-four acceptors' levels were 0.26 eV from measured ones on average, and mostly too deep; formation energies were 0.5 eV off for Schottky and Frenkel pairs, nearly all in halides, and a like calculation of neutral oxygen vacancies was 0.8 eV off; those tests had no host whose gap r²SCAN closes."}, "notes": ["The remaining notes are on the crystal's structure and ground state.", "r²SCAN+rVV10 puts Cu's and Ag's filled d levels too high, so such a compound's gap is typically 0.6 to 1.1 eV too narrow, and can close."], "caution": "Some of these results are doubtful; see the notes after them.", "structure": {"cell": {"a": 4.437, "b": 7.856, "c": 8.646, "beta": 96.69}, "sites": [["Ag", "2e", 0.4893, 0.25, 0.6482], ["Au", "2a", 0, 0, 0], ["Te", "2e", 0.3828, 0.25, 0.9502], ["Se", "2e", 0.3977, 0.25, 0.35], ["Se", "4f", 0.0628, 0.0102, 0.2923]], "relaxed_in": "r²SCAN+rVV10", "starting_structure": "a calculated one, made by putting other elements into a structure from the Materials Project or the Crystallography Open Database and relaxing it with the learned potential PET-OMat"}, "values": {"host_band_gap_eV": 0.22, "stable_charges": [0, -1], "transition_levels": [{"charges": "0/-1", "above_valence_band_eV": 0.02, "below_conduction_band_eV": 0.21, "kind": "shallow acceptor"}], "formation_energy_with_fermi_level_at_valence_band_top_eV": {"0": 1.05, "-1": 1.06, "-2": 1.95}, "formation_energy_with_fermi_level_in_mid_gap_eV": 0.95, "growth_for_these_energies": {"favours_the_defect": "most", "chemical_potentials_from_elements_at_0_K_eV": {"Sb": -0.66, "Se": -0.05}, "in_equilibrium_with": ["the phases into which the crystal would decompose, in its place", "solid AgSe₂ (structure by analogy)", "solid Ag₂Se from the Materials Project", "solid AgSbSe₂ (structure by analogy)"]}}, "ground_state": {"method": "r²SCAN+rVV10", "program": "our DFT code", "energy_above_hull_meV_per_atom": 36, "magnetic_order": "none"}, "notes_on_the_results": {"notes": ["Charges from +1 to −3 were calculated, in a supercell of 48 atoms whose images lie 11.6 Å apart. There, at one mean-value k-point, away from Γ, VASP relaxed 18 defect structures with PBEsol, and then, with r²SCAN+rVV10, the best at each charge that the defect held. A relaxation stops, often at its first step in the second functional, once it is predicted to gain under 4 meV more in the first or 8 meV in the second, and that gain is counted. One that runs out of steps may have up to 50 meV left. The size correction (after Kumagai and Oba) uses a static permittivity of 11 to 28 by axis, from our DFT code's perturbation theory with r²SCAN. That functional gives this crystal next to no gap, so the permittivity is a rough one, from a coarse k-mesh that avoids the points of high symmetry, and with the response to a field in HSE06. Of two sites it is on the one that is lowest at a charge of −1, by 0.14 eV in PBEsol. Its other charges were started only there, and on another site its levels may differ.", "Aligned by the mean electrostatic potential, HSE06's valence-band top lies 0.25 eV below r²SCAN+rVV10's, and its conduction-band bottom 0.07 eV above r²SCAN+rVV10's, whose bands overlap by 0.10 eV with the supercell's settings. Since its bands meet or nearly do, r²SCAN+rVV10's edges needn't be the same states as HSE06's, so whatever rests on them is rough. Spin–orbit coupling is left out, and may narrow that gap by up to a few tenths of an eV. Unless it is said below, a deep level stays put while those edges move, so its depth changes by that edge's shift.", "The level (0/−1) is shallow: no deeper state of its hole was found by a search that began in PBEsol, and a hydrogen-like model with a calculated band mass of 0.33 free-electron masses binds it by roughly 0.017 eV.", "At a charge of −1, it has 2 Se at 2.67 to 3.18 Å, 1 Au at 2.71 Å and 2 Ag at 2.95 to 3.09 Å, where Se had 1 Se at 2.42 Å, 1 Au at 2.51 Å and 2 Ag at 2.86 to 3.28 Å, and lies 0.3 Å off the site.", "These energies put the crystal 36 meV per atom above its competing phases of other formulas, so it is taken as level with them, which narrows the chemical potentials' range or fixes them.", "With the Fermi level at the valence-band top, the formation energy is 1.62 eV at a charge of +1. By these runs that charge is never stable, and in a larger cell the defect may not keep it.", "At a charge of −2, where it isn't stable, the last carriers may be the band's own, which only so small a cell holds near the defect. With so narrow a gap in r²SCAN the bands are far from parabolic, so the band mass is rough, and so is a shallow level's depth. Only the nearest neighbours are listed, so longer bonds may be left out."]}, "run_times": {"this_property": ["Our DFT code, r²SCAN single point, 2 runs (12 atoms): 9 s (45 k-points) and 44 s (300 k-points) on 4 vCPUs (Intel Xeon 6975P-C).", "Our DFT code, r²SCAN single point with band energies, 3 runs (12 atoms): from 22 s (160 k-points, bands at 10 k-points) to 40 s (160 k-points, bands at 248 k-points) on 4 vCPUs, summing to 85 s.", "Our DFT code, HSE06 single point with band energies (12 atoms, 54 k-points, bands at 7 k-points): 5.2 min on 16 vCPUs (Intel Xeon Platinum 8488C).", "Our DFT code, HSE06 single point (12 atoms, 54 k-points): 3.8 min on 16 vCPUs (AMD EPYC).", "Our DFT code, r²SCAN DFPT permittivity and Born charges with their ground state, stopped by an error (12 atoms, 45 k-points): 8.2 min on 16 vCPUs (Intel Xeon).", "Our DFT code, HSE06 DFPT permittivity and Born charges with their ground state (12 atoms, 45 k-points): 31 min on 32 vCPUs (AMD EPYC).", "Our DFT code, r²SCAN DFPT Γ-point phonons with their ground state (12 atoms, 45 k-points): 69 min on 4 vCPUs (Intel Xeon 6975P-C).", "pydefect, finite-size charge corrections, 18 runs: 1 to 3 s each on 4 vCPUs (AMD EPYC), summing to 36 s.", "Its runs, timed or not, include those on the perfect crystal, and any on an element, but not those behind its hull of competing phases."]}}